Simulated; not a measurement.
{"formula": "K3PuSi2O7", "space_group": "Cmcm", "property": "magnetic ground state among collinear orders", "method": {"name": "r²SCAN+U (U = 1 eV on Pu)", "program": "dft", "known_error": "Our tests don't give its error for the magnetic order of a compound of Np or Pu, and it can choose the wrong order, or give one to a crystal that really has none."}, "notes": ["The moments are spins alone, and a site's is that within a sphere whose radius is about 0.4 of its atom's shortest bond.", "The values with spin–orbit coupling rest on a further run, with no atom moved and the spins started along c. All the others leave it out. A small change in an actinide's spin doesn't show that the coupling matters little.", "The moments on plutonium are the spins alone, without the orbital moment, which opposes the spin and is usually as large or larger. The real moments on plutonium, and their order, may be quite different, or they may vanish. With five 5f electrons plutonium's real moment is about 1 μB at most, and with six it is zero, so a larger spin here doesn't mean a larger real moment.", "With spin–orbit coupling a gap in r²SCAN+U is usually too narrow, so it needn't be nearer the real one than the gap without."], "caution": "Some of these results are doubtful; see the notes after them.", "values": {"magnetic_order": "ferromagnetic", "kind_of_order_is_decided_in_this_method": false, "net_moment_μB_per_formula_unit": 5.0, "magnetisation_T": 0.28, "site_moments_μB": {"Pu": 4.43}, "with_spin_orbit": {"sizes_of_spin_moments_μB": {"Pu": 4.28}, "net_spin_moment_μB_per_formula_unit": 4.86}, "without_it_on_the_same_k_points": {"sizes_of_spin_moments_μB": {"Pu": 4.43}, "net_spin_moment_μB_per_formula_unit": 5.0}, "list_of_orders": [{"order": "spins opposed in none of the Pu–Pu pairs at 5.86 Å and half at 7.12 Å", "energy_meV_per_magnetic_atom": -0.1}, {"order": "spins opposed in none of the Pu–Pu pairs at 5.86 Å and all at 7.12 Å", "energy_meV_per_magnetic_atom": -0.1}, {"order": "parallel spins", "energy_meV_per_magnetic_atom": 0}, {"order": "spins opposed in 2/3 of the Pu–Pu pairs at 5.86 Å and half at 7.12 Å", "energy_meV_per_magnetic_atom": 0.2}]}, "structure": {"cell": {"a": 5.86, "b": 10.139, "c": 14.246}, "sites": [["K", "4c", 0, 0.0259, 0.25], ["K", "8f", 0, 0.3248, 0.5931], ["Pu", "4a", 0, 0, 0], ["Si", "8f", 0, 0.343, 0.1362], ["O", "4c", 0, 0.3081, 0.25], ["O", "8f", 0, 0.2009, 0.0832], ["O", "16h", 0.2275, 0.4264, 0.1099]], "relaxed_in": "r²SCAN+U (U = 1 eV on Pu)", "starting_structure": "a guess, made by putting other elements into another crystal's structure, and relaxing or resizing it with learned potentials"}, "ground_state": {"method": "r²SCAN+U", "program": "dft", "energy_above_hull_meV_per_atom": 0}, "notes_on_the_results": {"notes": ["By their coarse meshes of k-points, the list's energies can be several meV off.", "The lowest orders that were compared lie within 1 meV per magnetic atom of each other, so in this method the crystal would order only below about 10 K, if at all, unless other pairs of spins couple more strongly.", "The crystal's relaxation began in space group P6_3/mmc with 26 atoms in the primitive cell, and didn't keep that symmetry.", "The magnetic order is undecided, since the lowest states are too close to rank with confidence. One of them has opposed spins and no net moment, and the values are for another.", "This is the lowest state found from nine collinear starts. The list's distances and energies, per Pu, are from rougher runs with fewer k-points, on the structure relaxed from parallel spins. The differences below zero are too small for those runs to tell, and the lowest had no final run. The list leaves out further states, from +0.2 up.", "The electrons with a U may settle in several states, and this is the lowest that a search found in this cell. The orbitals with a U have less symmetry than the starting structure, and the atoms were free to follow. An order of f orbitals can distort a crystal far more here than it really does. A run that starts from free atoms' orbitals, with high parallel spins, ends instead in a metal. That lies 44 meV per atom above the lowest state that a search of the orbitals finds, with both on a starting guess that a learned potential had relaxed and DFT hadn't."]}}